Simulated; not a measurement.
{"film": "amorphous Ga–Zn oxide (Ga:Zn = 5:1)", "defect": "an added water molecule", "method": "Plane-wave PAW DFT in our DFT code, at the one k-point (¼, ¼, ¼) and at the film's own fixed lattice. r²SCAN found the structures, with the middle of a smooth cutoff at 330 eV in the searches and then at 540 eV. HSE06, DD-PBE0 and HISS are single points at those structures, at 510 eV. DD-PBE0 has 1/ε∞ = 0.309 of exact exchange, by the film's calculated ε∞, and HISS is a double range-separated hybrid. An even number of electrons was relaxed without spin, and then tested for a lower magnetic state in r²SCAN, but not in the hybrids. \"HSE06, relaxed\" is no single point, but has each structure converged again in HSE06. At each charge DFT relaxed starting structures about the site. Where a first round of those gave a form of the wanted sort, with an even number of electrons, a learned potential proposed more. The lowest form of that sort was taken, which needn't be the lowest in the cell. Where hops were searched, it then settled, step by step, into any lower minimum that it reaches with its charge kept, either over less than 0.2 eV or, if that minimum is no hop away, by a way no higher than its lowest hop. The film wasn't annealed about it. Only the neutral molecule was searched, whole or split into two hydroxyls. For those, each H in turn was also tried on every O within 6 Å of the chosen one, so they needn't be neighbours. The first starts lay within about 3.5 Å of the chosen O, and were followed wherever they relaxed to. No dispersion correction was added, which would lower a molecule's energy in the film. Its turning and rattling are treated as harmonic vibrations, which is crude in a wide void. A formation energy counts from the free molecule at rest. A site that has no such form, as one that traps nothing, has no value. Two sites that lead to one form count once. Each quantity is over the sites that have it in all the methods shown, if there are at least four, and a method that lacks over a fifth of its sites isn't shown. Any groups are by the metals about the defect's anion, or for a level or a filling about the O that was taken out.", "film's_making": "The film is modelled by 8 cubic, periodic and stoichiometric cells of 174 atoms, with no surface and no hydrogen of their own. A learned potential cooled each from a melt, at 10 K/ps from 1,900 to 700 K, at no pressure. r²SCAN relaxed the cells to zero pressure, though a cube keeps a shear stress of about 1 GPa, and aged them: it put a vacancy (neutral, and +2) or a proton at each O, or a hydride beside each metal atom, relaxed, undid that and relaxed again, and kept any form that was over 0.04 eV lower with no O–O or metal–metal bond. A wider search can still find lower ones. A sputtered or ALD film isn't made so, and its structure may differ.", "known_errors": {"levels": "At 30 sites of ten such defects in three compositions, r²SCAN's search was repeated with up to twice the starts and other random shakes. Of their 55 forms, 51 kept their energy within 0.05 eV. The other four differed by 0.3 to 0.5 eV (20 to 35% of r²SCAN's mean gap), two each way, so a search can miss a lower form. In cells four times as large, relaxed again in r²SCAN at the lower cutoff and with no new search, 55 formation energies moved by 0.13 eV, and 39 levels by 0.12 (root mean squares; both about 9% of that gap). Those of charged added O, of two holes and of two trapped electrons moved by up to 0.5. At the same structures, 16 r²SCAN levels differed in VASP by 0.04 eV, and 47 formation energies by 0.08 (root mean squares; 3 and 6% of that gap)."}, "lab_check": {"levels": "No energy or level of this defect in an amorphous film was compared with a measurement, so those and their trends with composition are unchecked. In crystals, the enthalpies of making Zn(OH)₂, GaOOH and In(OH)₃ from their metals' oxides and water vapour were compared with measured ones, at 298 K and with r²SCAN's harmonic modes. HSE06's were 20% off (0.14 eV for each H₂O; a root mean square), within our bar of 0.2 eV, DD-PBE0's 19%, HISS's 18% and r²SCAN's 6%. HSE06's changes between metals were off by 97% of the measured changes (0.2 eV), which misses our bar of 50%, mostly as it binds GaOOH's water too weakly. The other hybrids' were about as far off, and r²SCAN's by 25%."}, "density_g/cm³": 5.2, "sites": "8 in 8 cells, each an O that was chosen beside its cell's widest void", "mean_gap_eV": {"r²SCAN": 2.2, "HSE06": 3.41, "DD-PBE0": 4.72, "HISS": 4.39, "HSE06, relaxed": 3.44}, "the formation energy at charge 0, as two hydroxyls, in eV": {"sites": 8, "mean": {"r²SCAN": -0.63, "HSE06": -0.29, "DD-PBE0": -0.34, "HISS": -0.39, "HSE06, relaxed": -0.29}, "standard_deviation": {"r²SCAN": 0.38, "HSE06": 0.38, "DD-PBE0": 0.38, "HISS": 0.39, "HSE06, relaxed": 0.39}, "least": {"r²SCAN": -1.25, "HSE06": -0.9, "DD-PBE0": -0.91, "HISS": -0.91, "HSE06, relaxed": -0.93}, "most": {"r²SCAN": -0.16, "HSE06": 0.19, "DD-PBE0": 0.15, "HISS": 0.08, "HSE06, relaxed": 0.18}}, "the formation energy at charge 0, as a whole molecule, in eV": {"sites": 8, "mean": {"r²SCAN": -0.59, "HSE06": -0.28, "DD-PBE0": -0.33, "HISS": -0.4, "HSE06, relaxed": -0.28}, "standard_deviation": {"r²SCAN": 0.37, "HSE06": 0.41, "DD-PBE0": 0.43, "HISS": 0.49, "HSE06, relaxed": 0.41}, "least": {"r²SCAN": -1.32, "HSE06": -1.1, "DD-PBE0": -1.19, "HISS": -1.36, "HSE06, relaxed": -1.1}, "most": {"r²SCAN": -0.12, "HSE06": 0.22, "DD-PBE0": 0.18, "HISS": 0.14, "HSE06, relaxed": 0.21}}, "the energy of the lowest two hydroxyls over the lowest whole molecule's, in eV": {"sites": 8, "mean": {"r²SCAN": -0.04, "HSE06": -0.01, "DD-PBE0": -0.01, "HISS": 0.01, "HSE06, relaxed": -0.01}, "standard_deviation": {"r²SCAN": 0.23, "HSE06": 0.26, "DD-PBE0": 0.29, "HISS": 0.36, "HSE06, relaxed": 0.25}, "least": {"r²SCAN": -0.39, "HSE06": -0.4, "DD-PBE0": -0.45, "HISS": -0.48, "HSE06, relaxed": -0.39}, "most": {"r²SCAN": 0.35, "HSE06": 0.44, "DD-PBE0": 0.5, "HISS": 0.63, "HSE06, relaxed": 0.44}}}